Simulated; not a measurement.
{"formula": "FeCoPt", "space_group": "P6_3/mmc", "property": "plasma frequency and Fermi velocity", "method": {"name": "r²SCAN", "program": "The DFT code and BoltzTraP2 26.3.1", "known_error": "In our tests on 28 metals, its plasma frequencies missed the measured ones by 13% in the median and were mostly too high, most of all in the magnets Fe and FeSn, at 1.7 and 2.6 times the measured."}, "notes": ["BoltzTraP2 interpolated the bands from 520 irreducible k-points. The sums over the Fermi surface are at 300 K, without spin–orbit coupling. The plasma frequency is Drude's, unscreened. All electrons are taken to have one mean free path λ, which isn't calculated. Correlations that make electrons heavier are left out.", "These are the figures of the magnetic order that is given, and can change much with that order.", "The remaining notes are on the crystal's structure and ground state.", "r²SCAN puts the magnetic metals Cr, Fe and Co too low in energy beside many of their compounds, so one that has been made can seem unstable, most of all where that element is among its competing phases.", "r²SCAN can give a metal moments that are too large, or that the real one lacks, and can choose the wrong order."], "caution": "The crystal's structure or ground state is in some doubt; see the notes after the results.", "values": {"plasma_frequency_eV": 5.0, "rms_fermi_velocity_1e5_m_per_s": 7.2, "resistivity_times_mean_free_path_1e-16_ohm_m2": 15.7, "lowest_plasma_frequency_eV": 4.5, "highest_plasma_frequency_eV": 5.88, "resistivity_times_mean_free_path_along_best_axis_1e-16_ohm_m2": 12.5, "resistivity_times_mean_free_path_along_worst_axis_1e-16_ohm_m2": 18.0, "spin_polarisation_of_current_percent": 68}, "structure": {"cell": {"a": 4.128, "c": 5.229}, "sites": [["Fe", "2c", "1/3", "2/3", 0.25], ["Co", "2d", "1/3", "2/3", 0.75], ["Pt", "2a", 0, 0, 0]], "relaxed_in": "r²SCAN", "starting_structure": "a calculated one from the Alexandria database"}, "ground_state": {"method": "r²SCAN", "program": "dft", "energy_above_hull_meV_per_atom": 86, "magnetic_order": "ferromagnetic"}, "notes_on_the_results": {"notes": ["The plasma frequency is 4.50 eV in the ab plane and 5.88 along c, with a root mean square of 5.00.", "The resistivity times λ is 18.0 × 10⁻¹⁶ Ω m² in the ab plane and 12.5 along c, with a harmonic mean of 15.7.", "The mean plasma frequency is 4.58 eV for the majority spin and 2.01 eV for the minority spin, which add in squares. In these sums the two spins have 0.12 and 0.11 states per eV and atom, with root-mean-square velocities of 9.11 and 4.19 × 10⁵ m/s. With one relaxation time, the current's spin polarisation is 68%, in favour of the majority spin.", "The remaining notes are on the crystal's structure and ground state.", "The search of magnetic orders also led to another form, with space group P-3m1 and 13.00 Å³ per atom, which is 19 meV per atom lower, and which the energy above the hull doesn't count."]}, "run_times": {"this_property": ["r²SCAN single point with band energies (6 atoms, 1,440 k-points, bands at 80 k-points, spin-polarised): 43 s on 4 vCPUs (Intel Xeon).", "r²SCAN single point with band energies, 4 runs (6 atoms, 1,440 k-points, spin-polarised): from 8 s to 23 s (both of those: bands at 320 k-points) on 16 vCPUs, summing to 50 s.", "BoltzTraP2, band interpolation and Boltzmann transport, 3 runs (6 atoms, 9 bands): from 16 s (80 irreducible k-points) to 17 s (210 irreducible k-points) on 4 vCPUs (AMD EPYC), summing to 49 s.", "Together these used 19 vCPU-minutes."]}}